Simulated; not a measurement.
{"formula": "Sc5AuZn4", "space_group": "P4/mmm", "property": "relaxed structure and formation energy", "method": {"name": "r²SCAN", "program": "dft", "known_error": "On alloys and other crystals with few anions or none in our tests, it missed measured formation enthalpies by 0.05 eV per atom and volumes by 1.5% on average. Its competing phases and elements may have used any of our builds. Put on one zero, their energies agreed within 0.13 meV per atom in nine of ten, but about one magnetic run in fifty ended in another state."}, "notes": ["A learned potential took the relaxation's first steps, and DFT finished it. No distortion of lower symmetry was looked for, except any that an order of spins or orbitals brings, so the crystal may be unstable against one.", "The values with spin–orbit coupling rest on a further run, with no atom moved. All the others leave it out.", "The hull is built from a list of measured and predicted phases of these elements, in the same method. Most of those were relaxed by a learned potential and then loosely by DFT, which in a few left the potential's cell as it was.", "In our tests the cohesive energies of 22 transition metals missed by 0.4 eV per atom on average, and a compound carries its elements' errors in proportion.", "The states at the Fermi level are averaged over about 0.1 eV.", "A label such as Sc1 counts that element's sites, in the structure's order.", "The formation energy is relative to hcp Sc (ferromagnetic in r²SCAN, unlike the real metal; the moments lower that metal by about 40 meV per Sc atom), fcc Au and hcp Zn.", "Our list of phases has no other structure of this formula, so none was compared."], "values": {"formation_energy_eV_per_atom": -0.502, "energy_above_hull_meV_per_atom": 3, "cohesive_energy_eV_per_atom": 3.45, "band_gap_eV": 0.0, "states_at_fermi_level_per_eV_per_atom": 0.71, "unenhanced_sommerfeld_coefficient_mJ_per_K2_per_mol_of_atoms": 1.67, "density_g_per_cm3": 6.09, "volume_Å3_per_atom": 18.64, "magnetic_order": "none", "formation_energy_with_spin_orbit_eV_per_atom": -0.51, "band_gap_with_spin_orbit_eV": 0.0, "states_at_fermi_level_with_spin_orbit_per_eV_per_atom": 0.7, "dimensions_of_bonding": 3, "is_polar": false, "nearest_neighbours_Å": {"Sc–Zn": 2.86, "Sc–Au": 2.91}, "neighbours": {"Sc1": "8 Zn at 2.90 Å and 6 Sc (2 at 3.31 and 4 at 3.35 Å)", "Sc2": "8 Zn (4 at 2.86 and 4 at 2.88 Å) and 6 Sc (1 at 3.30, 1 at 3.31 and 4 at 3.35 Å)", "Sc3": "4 Zn at 2.91 Å, 4 Au at 2.91 Å and 6 Sc (1 at 3.30, 4 at 3.35 and 1 at 3.39 Å)", "Au": "8 Sc at 2.91 Å, 4 Au at 3.35 Å and 2 Zn at 3.39 Å", "Zn1": "8 Sc (4 at 2.88 and 4 at 2.90 Å) and 6 Zn (1 at 3.25, 1 at 3.33 and 4 at 3.35 Å)", "Zn2": "8 Sc (4 at 2.86 and 4 at 2.91 Å), 5 Zn (1 at 3.25 and 4 at 3.35 Å) and 1 Au at 3.39 Å"}, "lowest_mixture_of_other_formulas": [{"formula": "Sc6AuZn5", "space_group": "Cmmm", "share_of_atoms": 0.9, "formation_energy_eV_per_atom": -0.489, "structure_is_from": "Alexandria"}, {"formula": "Sc2AuZn", "space_group": "P4/mmm", "share_of_atoms": 0.1, "formation_energy_eV_per_atom": -0.651, "structure_is_from": "OQMD"}], "energy_above_that_mixture_meV_per_atom": 3}, "structure": {"cell": {"a": 3.35, "c": 16.61}, "sites": [["Sc", "1a", 0, 0, 0], ["Sc", "2g", 0, 0, 0.1992], ["Sc", "2g", 0, 0, 0.398], ["Au", "1d", 0.5, 0.5, 0.5], ["Zn", "2h", 0.5, 0.5, 0.1002], ["Zn", "2h", 0.5, 0.5, 0.2962]], "relaxed_in": "r²SCAN", "before_relaxation": {"source": "a calculated one from the Alexandria database", "space_group": "P4/mmm", "cell": {"a": 3.382, "c": 16.602}, "sites": [["Sc", "1a", 0, 0, 0], ["Sc", "2g", 0, 0, 0.1998], ["Sc", "2g", 0, 0, 0.3983], ["Au", "1d", 0.5, 0.5, 0.5], ["Zn", "2h", 0.5, 0.5, 0.1], ["Zn", "2h", 0.5, 0.5, 0.2965]]}}, "notes_on_the_results": {"notes": ["The relaxed crystal is itself among the listed phases, one from Alexandria.", "No lower state came from starting with parallel or opposed spins."]}, "run_times": {"relaxation_and_ground_state": ["The learned potential PET-MAD, first guess at the structure, which DFT may not use (10 atoms): 12 s on 4 vCPUs (AMD EPYC).", "r²SCAN single point, 7 runs (10 atoms): from 9 s (484 k-points) to 23 s (256 k-points, spin-polarised, light settings) on 4 vCPUs (AMD EPYC), summing to 1.9 min.", "r²SCAN single point, 4 runs (20 atoms, 128 k-points, spin-polarised, light settings): 13 to 19 s each on 16 vCPUs (AMD EPYC), summing to 60 s.", "r²SCAN relaxation, 2 runs (10 atoms): 9 s (256 k-points, 5 steps) and 31 s (484 k-points, 4 steps) on 16 vCPUs.", "r²SCAN single point with band energies (10 atoms, 288 k-points, bands at 141 k-points): 10 s on 16 vCPUs (AMD EPYC).", "r²SCAN single point with density of states (10 atoms, 98 k-points, 784-point k-mesh for the density of states): 20 s on 4 vCPUs (AMD EPYC).", "r²SCAN+SOC single point with density of states (10 atoms, 98 k-points, 784-point k-mesh for the density of states): 12 s on 16 vCPUs (AMD EPYC).", "Together these used 42 vCPU-minutes."]}}